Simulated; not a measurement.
{"formula": "Rb2CoPd2S4", "space_group": "Fmmm", "property": "altermagnetism and spin splitting", "method": {"name": "r²SCAN+rVV10", "program": "dft", "known_error": "Its classing of a given order agreed with a second analysis for all 137 antiferromagnets in our tests, so it is as sure as the calculated order and structure."}, "notes": ["In the calculated order, spins are opposed in all of the Co–Co pairs at 5.92 Å and in none at 6.24 Å. The real crystal's pattern can be another.", "The remaining notes are on the crystal's structure and ground state.", "r²SCAN's large moments can open a gap in a chalcogenide or pnictide of Fe, Co or Ni that is really a metal, as FeSe is, though a real gap may also be over twice as wide.", "r²SCAN+rVV10 can choose the wrong magnetic order, or give one to a crystal that really has none."], "values": {"is_altermagnet": false, "largest_spin_moment_within_a_sphere_μB": 1.08}, "structure": {"cell": {"a": 6.238, "b": 10.057, "c": 13.486}, "sites": [["Rb", "8i", 0, 0, 0.34], ["Co", "4a", 0, 0, 0], ["Pd", "8e", 0.25, 0.25, 0], ["S", "16m", 0, 0.1606, 0.1124]], "relaxed_in": "r²SCAN+rVV10", "starting_structure": "a calculated one, made by putting other elements into a structure from the Materials Project or the Crystallography Open Database and relaxing it with the learned potential PET-OMat"}, "ground_state": {"method": "r²SCAN+rVV10", "program": "dft", "energy_above_hull_meV_per_atom": 21, "magnetic_order": "antiferromagnetic"}, "notes_on_the_results": {"notes": ["It isn't an altermagnet, since a translation takes one spin's atoms to the other's, which makes the two spins' bands the same at every k-point. None of the orders that were searched is one."]}}